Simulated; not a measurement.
{"formula": "V3P6O20", "space_group": "C222_1", "property": "Bader charges", "method": {"name": "r²SCAN+U (U = 1 eV on V), with Bader's analysis of the density", "program": "our DFT code", "known_error": "In our tests on over 100 crystals, our DFT code's and VASP's mean charges of an element differed by 0.01 e in the median, and by about 0.3 e at most, in perchlorates, where our DFT code's match a calculation with all the electrons."}, "notes": ["Sites are numbered by element in the order of the structure's list, and are given only where an element's atoms differ by 0.05 e or more.", "A Bader charge is not an oxidation state: in a salt it's usually smaller, and in an alloy it also counts how the atoms share the space.", "Our own script averages the atoms' charges, and gives any maximum of the density on a bond between two like atoms of a non-metal or metalloid to those atoms.", "The remaining notes are on the crystal's structure and ground state.", "In our tests on oxides, the gap in r²SCAN with a U missed measured ones by 0.5 eV on average, and was about as often too wide as too narrow.", "r²SCAN+U can choose the wrong magnetic order, or give one to a crystal that really has none."], "values": {"mean_charges_e": {"V": 2.17, "P": 3.89, "O": -1.49}, "charges_of_unlike_sites_e": {"V1": 2.04, "V2": 2.34, "V3": 2.13, "O1": -1.43, "O2": -1.49, "O3": -1.49, "O4": -1.49, "O5": -1.52, "O6": -1.42, "O7": -1.46, "O8": -1.58, "O9": -1.59, "O10": -1.46}, "mean_basin_volumes_Å3": {"V": 8.2, "P": 2.8, "O": 16.6}}, "structure": {"cell": {"a": 10.121, "b": 13.21, "c": 12.222}, "sites": [["V", "4a", 0.1475, 0, 0], ["V", "4b", 0, 0.2896, 0.25], ["V", "4b", 0, 0.7554, 0.25], ["P", "8c", 0.0547, 0.202, 0.4857], ["P", "8c", 0.2307, 0.1319, 0.32], ["P", "8c", 0.2422, 0.0662, 0.7764], ["O", "8c", 0.0202, 0.288, 0.4078], ["O", "8c", 0.0394, 0.1131, 0.0266], ["O", "8c", 0.0778, 0.2362, 0.6007], ["O", "8c", 0.1264, 0.3529, 0.7984], ["O", "8c", 0.1311, 0.1387, 0.7933], ["O", "8c", 0.1319, 0.3884, 0.2312], ["O", "8c", 0.135, 0.1859, 0.2449], ["O", "8c", 0.1969, 0.1595, 0.443], ["O", "8c", 0.1967, 0.0145, 0.3156], ["O", "8c", 0.2326, 0.4943, 0.381]], "relaxed_in": "r²SCAN+U (U = 1 eV on V)", "starting_structure": "a calculated one from the Materials Project"}, "ground_state": {"method": "r²SCAN+U", "program": "our DFT code", "energy_above_hull_meV_per_atom": 29, "magnetic_order": "ferromagnetic"}, "notes_on_the_results": {"notes": ["The basins leave out 9% of the cell, where the density is under 0.001 electrons per bohr³."]}, "run_times": {"this_property": ["Our DFT code, r²SCAN+U single point with Bader charges (58 atoms, 72 k-points, spin-polarised): 4.3 min on 16 vCPUs (AMD EPYC)."]}}